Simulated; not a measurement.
{"material": "LuSi on O-terminated diamond(001)", "family": "contacts to diamond", "design": {"semiconductor": "diamond", "face": "(001)", "contact": "LuSi", "termination": "O"}, "name": "LuSi on O-terminated diamond(001)", "semiconductor": "diamond", "semiconductor_face": "(001)", "contact": "LuSi", "contact_structure": "CrB type", "contact_space_group": "Cmcm", "spin": "none, so any magnetic order is left out", "terminating_element": "O", "segregated_element": null, "method": "Periodic cells of alternating semiconductor and contact, each with two interfaces and its own orientation of the contact, which takes the strain. The learned potential PET-MAD chose each cell's endings and arrangement. Our DFT code then relaxed all but the semiconductor's middle in r²SCAN (PAW, 480 eV). That build's own runs of the bulk crystals set its energies and levels against tables of the crystals' lattices, energies of formation and HSE06 band edges. A barrier joins r²SCAN's Fermi level to the bulk's HSE06 band edges through the electrostatic potential in that middle, with spin–orbit coupling in the valence edge. It and the interface energy are means of the cell's two interfaces. The interface energy is against the bulk semiconductor and the strained contact, whose strain energy is the learned potential's, at the chemical potentials given, which are in the middle of any range that is left free, and against the pure element for any added atoms. That with no reservoir has each cell at the potentials that favour it least, of those that the two crystals allow. A relaxation has settled once its forces are under 0.12 eV/Å and the next step promises under 0.03 eV, or once they are under 0.35 eV/Å and two steps have gained under 0.03 eV.", "check_against_measurements": {"summary": "This method failed its comparison with measurements on such contacts. Against published hole barriers of 38 contacts on bare or terminated diamond, it was 0.62 eV off (root mean square), and 0.31 eV too high on average. The difference between two contacts or terminations was 0.66 eV off, which ties with the 0.67 eV of predicting none. Compounds and interface energies are unchecked. That comparison came before terminated faces were made to keep their order, and a rerun of most of those cases was no better. The calculated gap is 5.30 eV, against a measured 5.47 (as quoted by Baumann and Nemanich, Journal of Applied Physics 83, 2072, 1998). So these values are this method's, and aren't known to be a real contact's.", "properties": {}}, "notes": ["with one cell, the barrier is that of the arrangement found, and another search could give a different one", "the interface energy includes the added atoms' binding, against their own gas or crystal, so it can be negative", "the 4f electrons of Lu are held in the core, as for a trivalent atom", "every interface is clean and at 0 K; the search lets the outer 3 to 4 Å of each crystal mix, which for a reactive metal can take up most or all of the contact, as that may be only 11 Å thick", "the search is short and can miss the lowest arrangement, and the barriers have no image lowering or band bending", "the k-mesh is shifted to leave out the zone's centre, so states at a band's very edge aren't sampled; a negative barrier means that the Fermi level lies in the band, and its size is rough", "VASP supplied the band edges' small steps from the k-mesh to the true extrema, and the spin–orbit shift", "each face has one terminating atom for each of its outer atoms, and the search favoured arrangements that keep that layer on it under the contact"], "electron_barrier_eV": 3.58, "hole_barrier_eV": 1.72, "hse06_band_gap_eV": 5.3, "interface_energy_J_per_m2": -3.8, "interface_energy_with_no_reservoir_J_per_m2": -3.37, "values_are": "means over the cells", "cells_without_a_result": 0, "barrier_standard_error_eV": 0.52, "barrier_standard_error_is": "from the 0.52 eV by which such a contact's cells usually scatter", "chemical_potentials_against_the_elements_eV": {"C": 0.0, "Lu": -0.85, "Si": -0.85}, "cells": [{"contact_face": "(010)", "contact_strains_percent": [6.2, -4.1], "area_angstrom2": 31.7, "formula": "C100Lu14O10Si12", "electron_barrier_eV": 3.58, "hole_barrier_eV": 1.72, "interface_energy_J_per_m2": -3.8, "rough_electron_barriers_at_the_semiconductors_upper_and_lower_faces_from_the_field_in_its_middle_eV": [3.95, 3.2], "k_mesh": [6, 6, 1], "largest_force_eV_per_angstrom": 0.185, "relaxation_settled": true, "thickest_mixed_layer_angstrom": 0.0, "contact_atoms": 26, "contact_atoms_over_3.6_angstrom_from_the_semiconductors": 22, "structure_from_the_learned_potential": {"lattice_angstrom": [[2.518, 5.035, 0.0], [-5.035, 2.518, 0.0], [-2.048, 1.183, 37.952]], "species": ["Si", "Si", "Lu", "Lu", "Lu", "Lu", "O", "O", "O", "O", "O", "C", "C", "C", "C", "C", "C", "C", "C", "C", "C", "C", "C", "C", "C", "C", "C", "C", "C", "C", "C", "C", "C", "C", "C", "C", "C", "C", "C", "C", "C", "C", "C", "C", "C", "C", "C", "C", "C", "C", "C", "C", "C", "C", "C", "C", "C", "C", "C", "C", "C", "C", "C", "C", "C", "C", "C", "C", "C", "C", "C", "C", "C", "C", "C", "C", "C", "C", "C", "C", "C", "C", "C", "C", "C", "C", "C", "C", "C", "C", "C", "C", "C", "C", "C", "C", "C", "C", "C", "C", "C", "C", "C", "C", "C", "C", "C", "C", "C", "C", "C", "O", "O", "O", "O", "O", "Lu", "Lu", "Si", "Si", "Si", "Si", "Lu", "Lu", "Lu", "Lu", "Si", "Si", "Si", "Si", "Lu", "Lu", "Lu", "Lu", "Si", "Si"], "cartesian_positions_angstrom": [[-1.869, 5.498, -13.384], [-0.57, 1.649, -13.317], [-3.044, 2.96, -12.864], [0.588, 4.196, -12.839], [-2.258, 5.81, -10.463], [-0.107, 1.359, -10.349], [-3.784, 2.375, -9.378], [1.31, 4.924, -9.35], [-3.78, 4.967, -9.233], [-1.155, 4.829, -9.16], [-1.351, 2.461, -9.119], [-3.758, 2.045, -8.018], [1.257, 4.582, -8.003], [1.245, 2.932, -7.948], [-1.22, 5.385, -7.933], [-1.286, 2.507, -7.904], [-2.5, 7.452, -7.167], [-2.539, 2.464, -7.14], [-0.003, 2.566, -7.127], [-2.521, 5.102, -7.114], [0.016, 5.029, -7.107], [0.008, 1.231, -6.293], [-2.544, 3.783, -6.278], [-2.469, 1.239, -6.201], [-0.041, 3.791, -6.195], [-2.514, 6.286, -6.172], [-3.783, 3.772, -5.374], [-1.237, 1.254, -5.341], [-1.283, 3.778, -5.342], [-1.247, 6.289, -5.316], [1.252, 3.78, -5.316], [-1.258, 2.517, -4.452], [-3.769, 2.519, -4.454], [1.25, 2.512, -4.455], [-1.263, 5.031, -4.443], [1.264, 5.034, -4.441], [0.0, 5.036, -3.561], [-2.518, 2.518, -3.561], [-2.518, 5.036, -3.561], [0.0, 0.0, -3.561], [0.0, 2.518, -3.561], [0.0, 6.294, -2.67], [-2.518, 3.777, -2.67], [-2.518, 6.294, -2.67], [0.0, 1.259, -2.67], [0.0, 3.777, -2.67], [1.259, 3.777, -1.78], [-1.259, 1.259, -1.78], [-1.259, 3.777, -1.78], [-1.259, 6.294, -1.78], [-3.777, 3.777, -1.78], [1.259, 5.036, -0.89], [-1.259, 2.518, -0.89], [-1.259, 5.036, -0.89], [-3.777, 2.518, -0.89], [1.259, 2.518, -0.89], [-2.518, 5.036, 0.0], [0.0, 0.0, 0.0], [0.0, 2.518, 0.0], [0.0, 5.036, 0.0], [-2.518, 2.518, 0.0], [-2.518, 6.294, 0.89], [0.0, 1.259, 0.89], [0.0, 3.777, 0.89], [-2.518, 1.259, 0.89], [-2.518, 3.777, 0.89], [-1.259, 3.777, 1.78], [-1.259, 6.294, 1.78], [-3.777, 3.777, 1.78], [1.259, 3.777, 1.78], [-1.259, 1.259, 1.78], [-1.259, 5.036, 2.67], [-3.777, 2.518, 2.67], [1.259, 2.518, 2.67], [1.259, 5.036, 2.67], [-1.259, 2.518, 2.67], [0.0, 2.518, 3.561], [0.0, 5.036, 3.561], [-2.518, 2.518, 3.561], [-2.518, 5.036, 3.561], [0.0, 0.0, 3.561], [-2.515, 1.257, 4.443], [-2.528, 6.293, 4.448], [0.003, 1.262, 4.451], [-0.006, 3.774, 4.451], [-2.513, 3.779, 4.452], [-1.263, 6.293, 5.324], [-1.253, 1.254, 5.333], [-3.767, 3.78, 5.342], [-1.261, 3.781, 5.35], [1.246, 3.77, 5.342], [-3.763, 2.507, 6.197], [1.244, 5.028, 6.209], [-1.232, 2.514, 6.226], [-1.293, 5.046, 6.235], [1.262, 2.524, 6.263], [-5.028, 2.509, 7.048], [-2.474, 2.5, 7.077], [-0.063, 5.053, 7.093], [0.031, 2.506, 7.171], [-2.542, 5.046, 7.195], [0.012, 1.173, 7.97], [-0.013, 6.303, 7.983], [-2.524, 3.7, 8.019], [0.003, 3.83, 8.051], [-2.531, 6.389, 8.067], [-1.256, 0.937, 8.774], [-1.271, 3.817, 8.829], [-3.779, 3.355, 8.866], [-1.248, 6.717, 8.901], [1.235, 4.308, 8.91], [-1.207, 1.591, 9.944], [-1.295, 4.083, 10.009], [-3.794, 3.843, 10.097], [-1.239, 6.321, 10.231], [1.186, 4.102, 10.279], [-2.826, 5.098, 11.306], [0.466, 5.849, 11.568], [-0.823, 3.422, 12.92], [-4.524, 2.306, 13.007], [1.102, 4.098, 14.311], [-2.682, 2.891, 14.407], [-1.397, 5.38, 14.946], [-0.179, 1.611, 14.965], [1.096, 4.116, 17.208], [-2.683, 2.863, 17.231], [-0.167, 1.6, 17.882], [-1.42, 5.38, 17.877], [-3.309, 4.752, 19.425], [0.466, 6.006, 19.426], [-2.051, 7.268, 20.111], [-0.791, 3.49, 20.112], [-3.306, 4.745, 22.304], [0.467, 6.014, 22.308], [-2.051, 7.265, 22.946], [-0.791, 3.494, 22.964]]}, "structure_relaxed_in_r2scan": {"lattice_angstrom": [[2.518, 5.035, 0.0], [-5.035, 2.518, 0.0], [-2.105, 1.088, 38.262]], "species": ["Si", "Si", "Lu", "Lu", "Lu", "Lu", "O", "O", "O", "O", "O", "C", "C", "C", "C", "C", "C", "C", "C", "C", "C", "C", "C", "C", "C", "C", "C", "C", "C", "C", "C", "C", "C", "C", "C", "C", "C", "C", "C", "C", "C", "C", "C", "C", "C", "C", "C", "C", "C", "C", "C", "C", "C", "C", "C", "C", "C", "C", "C", "C", "C", "C", "C", "C", "C", "C", "C", "C", "C", "C", "C", "C", "C", "C", "C", "C", "C", "C", "C", "C", "C", "C", "C", "C", "C", "C", "C", "C", "C", "C", "C", "C", "C", "C", "C", "C", "C", "C", "C", "C", "C", "C", "C", "C", "C", "C", "C", "C", "C", "C", "C", "O", "O", "O", "O", "O", "Lu", "Lu", "Si", "Si", "Si", "Si", "Lu", "Lu", "Lu", "Lu", "Si", "Si", "Si", "Si", "Lu", "Lu", "Lu", "Lu", "Si", "Si"], "cartesian_positions_angstrom": [[-1.845, 5.525, -13.502], [-0.594, 1.748, -13.392], [-3.114, 2.999, -13.077], [0.671, 4.282, -13.076], [-2.283, 5.85, -10.494], [-0.066, 1.332, -10.338], [-3.799, 2.394, -9.351], [1.319, 4.943, -9.339], [-3.781, 5.007, -9.254], [-1.178, 4.886, -9.19], [-1.323, 2.459, -9.14], [-3.772, 2.058, -8.005], [1.263, 4.601, -8.008], [1.248, 2.939, -7.956], [-1.234, 5.396, -7.949], [-1.279, 2.517, -7.924], [-2.511, 7.457, -7.154], [-2.532, 2.469, -7.147], [-0.004, 2.571, -7.136], [-2.524, 5.103, -7.12], [0.01, 5.03, -7.128], [0.019, 1.236, -6.291], [-2.541, 3.786, -6.282], [-2.465, 1.235, -6.208], [-0.045, 3.796, -6.202], [-2.515, 6.288, -6.167], [-3.776, 3.774, -5.371], [-1.234, 1.257, -5.348], [-1.282, 3.779, -5.344], [-1.244, 6.287, -5.321], [1.248, 3.785, -5.319], [-1.258, 2.517, -4.454], [-3.77, 2.516, -4.454], [1.252, 2.518, -4.454], [-1.263, 5.032, -4.442], [1.262, 5.039, -4.442], [0.0, 5.036, -3.561], [-2.518, 2.518, -3.561], [-2.518, 5.036, -3.561], [0.0, 0.0, -3.561], [0.0, 2.518, -3.561], [0.0, 6.294, -2.67], [-2.518, 3.777, -2.67], [-2.518, 6.294, -2.67], [0.0, 1.259, -2.67], [0.0, 3.777, -2.67], [1.259, 3.777, -1.78], [-1.259, 1.259, -1.78], [-1.259, 3.777, -1.78], [-1.259, 6.294, -1.78], [-3.777, 3.777, -1.78], [1.259, 5.036, -0.89], [-1.259, 2.518, -0.89], [-1.259, 5.036, -0.89], [-3.777, 2.518, -0.89], [1.259, 2.518, -0.89], [-2.518, 5.036, 0.0], [0.0, 0.0, 0.0], [0.0, 2.518, 0.0], [0.0, 5.036, 0.0], [-2.518, 2.518, 0.0], [-2.518, 6.294, 0.89], [0.0, 1.259, 0.89], [0.0, 3.777, 0.89], [-2.518, 1.259, 0.89], [-2.518, 3.777, 0.89], [-1.259, 3.777, 1.78], [-1.259, 6.294, 1.78], [-3.777, 3.777, 1.78], [1.259, 3.777, 1.78], [-1.259, 1.259, 1.78], [-1.259, 5.036, 2.67], [-3.777, 2.518, 2.67], [1.259, 2.518, 2.67], [1.259, 5.036, 2.67], [-1.259, 2.518, 2.67], [0.0, 2.518, 3.561], [0.0, 5.036, 3.561], [-2.518, 2.518, 3.561], [-2.518, 5.036, 3.561], [0.0, 0.0, 3.561], [-2.517, 1.257, 4.447], [-2.519, 6.293, 4.448], [0.004, 1.261, 4.451], [-0.002, 3.777, 4.455], [-2.518, 3.777, 4.453], [-1.261, 6.293, 5.332], [-1.252, 1.264, 5.335], [-3.77, 3.781, 5.346], [-1.263, 3.778, 5.345], [1.254, 3.776, 5.344], [-3.763, 2.51, 6.205], [1.245, 5.037, 6.21], [-1.237, 2.52, 6.236], [-1.282, 5.04, 6.241], [1.262, 2.526, 6.266], [-5.031, 2.516, 7.055], [-2.476, 2.504, 7.089], [-0.054, 5.054, 7.102], [0.029, 2.512, 7.172], [-2.538, 5.056, 7.19], [0.016, 1.186, 7.982], [-0.004, 6.306, 7.996], [-2.522, 3.716, 8.02], [0.005, 3.83, 8.062], [-2.526, 6.387, 8.075], [-1.249, 0.935, 8.788], [-1.27, 3.822, 8.835], [-3.773, 3.354, 8.864], [-1.244, 6.711, 8.902], [1.24, 4.304, 8.908], [-1.211, 1.554, 9.978], [-1.292, 4.081, 10.022], [-3.792, 3.834, 10.104], [-1.244, 6.324, 10.237], [1.191, 4.085, 10.277], [-2.811, 5.093, 11.25], [0.431, 5.787, 11.529], [-0.791, 3.407, 12.99], [-4.559, 2.28, 13.072], [1.1, 4.075, 14.389], [-2.68, 2.868, 14.415], [-1.385, 5.351, 15.091], [-0.192, 1.589, 15.116], [1.08, 4.096, 17.347], [-2.676, 2.84, 17.347], [-0.165, 1.576, 17.984], [-1.422, 5.366, 17.966], [-3.312, 4.73, 19.552], [0.46, 5.987, 19.567], [-2.056, 7.248, 20.238], [-0.791, 3.473, 20.234], [-3.313, 4.725, 22.466], [0.46, 6.002, 22.463], [-2.058, 7.248, 23.092], [-0.782, 3.479, 23.072]]}}], "notes_on_the_results": {"notes": ["the search could add or remove atoms at the chemical potentials given, as if from a reservoir, and the interface energy includes what that gained; had the two crystals been their only source, with pure elements left over, the same cells would give −3.37 J/m², or less if those elements reacted in turn", "the bulk lattices, and any relaxation that isn't's, with its printed forces, are from older builds, which hold a lanthanide's 4f shell in the core by other PAW files: pslibrary's, with an added f projector"]}, "run_times": ["structure search with the learned potential PET-MAD (136 atoms): 944 s on 16 vCPUs (AMD EPYC).", "r²SCAN relaxation in our DFT code (136 atoms): 294 s on 16 vCPUs (AMD EPYC).", "r²SCAN single point of a contact's cell in our DFT code (136 atoms): 124 s on 16 vCPUs (Intel Xeon).", "r²SCAN single point of the bulk semiconductor in our DFT code (2 atoms): 3 s on 16 vCPUs (AMD EPYC).", "r²SCAN single points of the bulk references in our DFT code, 4 runs (2 to 4 atoms): 3 to 8 s each on 8 vCPUs (AMD EPYC, Intel Xeon).", "r²SCAN single points of the bulk references in our DFT code (2 atoms): 5 s on 16 vCPUs (AMD EPYC)."]}